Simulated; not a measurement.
{"formula": "YMnCrO5", "space_group": "P2_1/c", "property": "relaxed structure and formation energy", "method": {"name": "r²SCAN+U (U = 1.7 eV on Mn and 1 eV on Cr)", "program": "dft", "known_error": "On oxides and halides with a U in our tests, it missed measured formation enthalpies by 0.03 eV per atom and volumes by 1% on average. Its competing phases and elements may have used any of our builds. Put on one zero, their energies agreed within 0.13 meV per atom in nine of ten, but about one magnetic run in fifty ended in another state."}, "notes": ["A learned potential took the relaxation's first steps, and DFT finished it. No distortion of lower symmetry was looked for, except any that an order of spins or orbitals brings, so the crystal may be unstable against one.", "The hull is built from a list of measured and predicted phases of these elements, in the same method. Most of those were relaxed by a learned potential and then loosely by DFT, which in a few left the potential's cell as it was.", "The energies of the metals with a U, and of O₂, F₂ and Cl₂, each have a shift that is fitted to measured formation enthalpies.", "A label such as O1 counts that element's sites, in the structure's order.", "The formation energy is relative to hcp Y (ferromagnetic in r²SCAN, unlike the real metal; the moments lower that metal by about 40 meV per Y atom), Mn's fitted energy, Cr's fitted energy and O₂'s fitted energy.", "In our tests on oxides, the gap in r²SCAN with a U missed measured ones by 0.5 eV on average, and was about as often too wide as too narrow.", "r²SCAN+U can choose the wrong magnetic order, or give one to a crystal that really has none.", "With a U, an order of the d orbitals can distort a crystal far more than it really does."], "caution": "Some of these results are doubtful; see the notes after them.", "values": {"formation_energy_eV_per_atom": -2.708, "energy_above_hull_meV_per_atom": 32, "band_gap_eV": 0.36, "gap_is_direct": false, "least_direct_gap_eV": 0.39, "density_g_per_cm3": 5.21, "volume_Å3_per_atom": 10.99, "magnetic_order": "ferromagnetic", "kind_of_order_is_decided_in_this_method": true, "net_moment_μB_per_formula_unit": 6.0, "dimensions_of_bonding": 3, "is_polar": false, "nearest_neighbours_Å": {"Cr–O": 1.84, "Mn–O": 1.9, "Y–O": 2.31}, "neighbours": {"Y": "8 O at 2.31 to 2.47 Å", "Mn": "5 O (1 at 1.90, 3 at 1.93 and 1 at 2.00 Å) [MnO₅ square pyramid]", "Cr": "6 O at 1.84 to 1.98 Å [CrO₆ octahedron, angles 83 to 99°]", "O1": "2 Cr at 1.93 and 1.95 Å (97° apart) and 2 Y at 2.33 and 2.40 Å", "O2 and O3": "1 Mn at 1.90 to 1.93 Å, 1 Cr at 1.89 to 1.98 Å (Mn–O–Cr 121 to 122°) and 2 Y at 2.31 to 2.47 Å", "O4": "2 Mn at 1.93 Å (96° apart) and 2 Y at 2.36 and 2.38 Å", "O5": "2 Cr at 1.84 and 1.93 Å and 1 Mn at 2.00 Å"}, "shortest_distances_of_other_pairs_Å": {"Cr–Cr": 2.83, "Mn–Mn": 2.87, "Y–Cr": 3.26, "Y–Mn": 3.31, "Mn–Cr": 3.33, "Y–Y": 3.53}, "lowest_mixture_of_other_formulas": [{"formula": "Y2Mn2O7", "space_group": "Fd-3m", "share_of_atoms": 0.688, "formation_energy_eV_per_atom": -2.906, "structure_is_from": "the Materials Project"}, {"formula": "Cr2O3", "space_group": "R-3c", "share_of_atoms": 0.312, "formation_energy_eV_per_atom": -2.375, "structure_is_from": "the Materials Project"}], "energy_above_that_mixture_meV_per_atom": 32}, "structure": {"cell": {"a": 5.737, "b": 7.218, "c": 8.495, "beta": 90.14}, "sites": [["Y", "4e", 0.0026, 0.1356, 0.1728], ["Mn", "4e", 0.4967, 0.0913, 0.8497], ["Cr", "4e", 0.2535, 0.5054, 0.9967], ["O", "4e", 0.007, 0.1659, 0.4456], ["O", "4e", 0.241, 0.1093, 0.7081], ["O", "4e", 0.244, 0.6103, 0.7933], ["O", "4e", 0.2753, 0.5012, 0.5008], ["O", "4e", 0.4922, 0.6449, 0.0789]], "relaxed_in": "r²SCAN+U (U = 1.7 eV on Mn and 1 eV on Cr)", "before_relaxation": {"source": "a calculated one from the Materials Project", "space_group": "Pbam", "cell": {"a": 7.25, "b": 8.637, "c": 5.817}, "sites": [["Y", "4g", 0.1385, 0.3269, 0], ["Mn", "4h", 0.0936, 0.6496, 0.5], ["Cr", "4e", 0, 0, 0.2515], ["O", "4f", 0, 0.5, 0.2761], ["O", "4g", 0.168, 0.0552, 0], ["O", "4h", 0.1471, 0.0779, 0.5], ["O", "8i", 0.1082, 0.7889, 0.2407]]}}, "notes_on_the_results": {"notes": ["The crystal's relaxation began in space group Pbam with 32 atoms in the primitive cell, and didn't keep that symmetry.", "Through its 8 O, Y shares edges with 3 Y, 2 Mn and 4 Cr, and corners with 2 Y and 4 Mn. Through its 5 O, Mn shares edges with 2 Y and 1 Mn, and corners with 4 Y and 4 Cr. Through its 6 O, Cr shares edges with 4 Y and 2 Cr, and corners with 4 Mn.", "No other structure of this formula was found to lie lower.", "Occupations of the d shells' natural orbitals, out of 1 for each spin, with U = 1 eV on Cr and 1.7 eV on Mn: Mn, majority 0.99 × 3, 0.92, 0.48 and minority 0.26, 0.14, 0.09, 0.08, 0.07; Cr, majority 0.97, 0.94, 0.55, 0.42, 0.37 and minority 0.31, 0.29, 0.16, 0.12 × 2.", "The electrons with a U may settle in several states, and this is the lowest that a search found in this cell. The orbitals with a U have less symmetry than the starting structure, and the atoms were free to follow.", "The band gap is indirect, from a point near k = (0.4, 0.39, 0.04) to the zone-boundary point k = (0.5, 0, 0). Both edges of the gap belong to the majority spin. The least direct gap within one spin lies at a point near k = (0.4, 0.36, 0.04). Here k is in the reciprocal axes of the conventional cell."]}, "run_times": {"relaxation_and_ground_state": ["The learned potential PET-OMat, first guess at the structure, which DFT may not use (32 atoms): 10 s on 4 vCPUs (AMD EPYC).", "r²SCAN+U single point, 11 runs (32 atoms, spin-polarised): from 23 s (24 k-points) to 1.8 min (16 k-points, light settings) on 4 vCPUs, summing to 7.8 min.", "r²SCAN+U single point, 3 runs (32 atoms, spin-polarised): from 14 s (16 k-points, light settings) to 26 s (24 k-points) on 16 vCPUs (AMD EPYC), summing to 56 s.", "r²SCAN+U single point, 5 runs (32 atoms, spin-polarised): from 3 s (16 k-points, light settings) to 4 s (128 k-points) on one H100 GPU, summing to 18 s.", "r²SCAN+U search for the lowest filling of the orbitals, 3 runs (32 atoms, 8 k-points, spin-polarised, light settings): 48 s to 12 min each on 4 vCPUs (Intel Xeon), summing to 14 min.", "r²SCAN+U relaxation, 8 runs (spin-polarised): from 20 s (32 atoms, 48 k-points, 2 steps) to 2.6 min (64 atoms, 24 k-points, 9 steps) on 16 vCPUs (AMD EPYC), summing to 9.6 min.", "r²SCAN+U relaxation (32 atoms, 120 k-points, spin-polarised, 2 steps): 6 s on one H100 GPU.", "r²SCAN+U single point, 22 runs (spin-polarised, light settings): from 17 s (32 atoms, 48 k-points) to 47 s (64 atoms, 24 k-points) on 16 vCPUs (AMD EPYC), summing to 11 min.", "r²SCAN+U single point with band energies, 4 runs (32 atoms, 120 k-points, spin-polarised): from 23 s (bands at 15 k-points) to 65 s (bands at 45 k-points) on 16 vCPUs, summing to 3.1 min.", "Together these used 8.0 vCPU-hours and 24 s of an H100."]}}